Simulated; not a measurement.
{"formula": "MoFe2Ge3", "space_group": "Pmc2_1", "property": "band gap", "method": {"name": "HSE06, without phonons or spin–orbit coupling", "program": "dft", "known_error": "In our tests HSE06 closed several narrow gaps, of up to 0.3 eV, and an optical one of 0.75 eV. A zero can also be false where the real crystal has a lower symmetry."}, "notes": ["The remaining notes are on the crystal's structure and ground state.", "r²SCAN puts the magnetic metals Cr, Fe and Co too low in energy beside many of their compounds, so one that has been made can seem unstable, most of all where that element is among its competing phases.", "r²SCAN can give a metal moments that are too large, or that the real one lacks, and can choose the wrong order."], "values": {"band_gap_eV": 0.0}, "structure": {"cell": {"a": 3.476, "b": 8.945, "c": 5.625}, "sites": [["Mo", "2a", 0, 0.1, 0], ["Fe", "2a", 0, 0.2357, 0.4899], ["Fe", "2b", 0.5, 0.4457, 0.5136], ["Ge", "2a", 0, 0.3905, 0.8374], ["Ge", "2b", 0.5, 0.0822, 0.6661], ["Ge", "2b", 0.5, 0.2836, 0.1765]], "relaxed_in": "r²SCAN", "starting_structure": "a calculated one from the Alexandria database"}, "ground_state": {"method": "r²SCAN", "program": "dft", "energy_above_hull_meV_per_atom": 116, "band_gap_eV": 0.0, "magnetic_order": "ferromagnetic"}, "notes_on_the_results": {"notes": ["Neither spin has a gap at the Fermi level in HSE06."]}, "run_times": {"this_property": ["HSE06 single point with band energies (12 atoms, 96 k-points, bands at 9 k-points, spin-polarised): 3.2 min on 16 vCPUs (Intel Xeon).", "HSE06 single point (12 atoms, 96 k-points, spin-polarised): 2.1 min on 16 vCPUs (Intel Xeon).", "Together these used 84 vCPU-minutes."]}}